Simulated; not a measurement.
{"formula": "CaFeF6", "space_group": "P-1", "property": "magnetic ordering temperature, exchange couplings and magnons", "method": {"name": "r²SCAN+U (U = 2.5 eV on Fe) fit to collinear orders' energies, with a classical Monte Carlo", "program": "The DFT code and UppASD 6.0.2", "known_error": "On oxides and fluorides with a U it was mostly too low, and came within a quarter of the measured ordering temperature for 7 of 9 in our first test but only 1 of 11 in a second, where it gave 0.1 to 2 times the measured one, and it was far too high for a ferromagnetic iodide."}, "notes": ["These values belong to the calculated collinear order, which may well not be the real one, and another order would have others.", "The couplings are from the energies of collinear orders, with the relaxed crystal held. 36 runs were made, in cells of up to 32 atoms. The k-meshes have 48 to 108 points.", "The model leaves out anisotropy, which can hold a collinear order against a small gain.", "The Curie–Weiss temperature is much rougher than an ordering temperature, and can have the wrong sign where couplings compete.", "A coupling's neighbours are the number of such pairs that an atom of its first site has, on average.", "With the same couplings, quantum spins S would have mean-field and Curie–Weiss temperatures (S + 1)/S times as large as these classical ones.", "With a U the couplings and magnons may still be too strong. Classical spins order too low, which can hide that in the temperature.", "The remaining notes are on the crystal's structure and ground state.", "In our tests on five chlorides and bromides, the gap in r²SCAN with a U was up to 1.5 eV too narrow. We have tested no fluoride, whose gap may be several eV too narrow.", "r²SCAN+U can choose the wrong magnetic order, or give one to a crystal that really has none.", "With a U, an order of the d orbitals can distort a crystal far more than it really does."], "caution": "Some of these results are doubtful; see the notes after them.", "structure": {"cell": {"a": 4.872, "b": 5.281, "c": 5.384, "alpha": 66.87, "beta": 67.22, "gamma": 63.71}, "sites": [["Ca", "1a", 0, 0, 0], ["Fe", "1h", 0.5, 0.5, 0.5], ["F", "2i", 0.1433, 0.7197, 0.7141], ["F", "2i", 0.2763, 0.5595, 0.2782], ["F", "2i", 0.4076, 0.1536, 0.7355]], "relaxed_in": "r²SCAN+U (U = 2.5 eV on Fe)", "starting_structure": "a calculated one from the Materials Project"}, "values": {"curie_temperature_K": null, "mean_field_temperature_K": null, "curie_weiss_temperature_K": 1.6, "model_keeps_the_order": false, "magnon_bandwidth_meV": null, "mean_spins_with_what_they_induce_μB": {"Fe": 4.0}, "chief_couplings": [{"pair": "Fe–Fe", "distance_Å": 4.87, "neighbours": 2, "J_meV": 0.14}, {"pair": "Fe–Fe", "distance_Å": 5.28, "neighbours": 2, "J_meV": -0.03}, {"pair": "Fe–Fe", "distance_Å": 5.38, "neighbours": 2, "J_meV": 0.07}, {"pair": "Fe–Fe", "distance_Å": 5.38, "neighbours": 2, "J_meV": -0.04}, {"pair": "Fe–Fe", "distance_Å": 5.69, "neighbours": 2, "J_meV": -0.06}, {"pair": "Fe–Fe", "distance_Å": 5.88, "neighbours": 2, "J_meV": -0.09}, {"pair": "Fe–Fe", "distance_Å": 7.47, "neighbours": 2, "J_meV": 0.03}, {"pair": "Fe–Fe", "distance_Å": 7.74, "neighbours": 2, "J_meV": 0.16}, {"pair": "Fe–Fe", "distance_Å": 7.79, "neighbours": 2, "J_meV": 0.01}, {"pair": "Fe–Fe", "distance_Å": 8.63, "neighbours": 2, "J_meV": 0.0}]}, "ground_state": {"method": "r²SCAN+U", "program": "dft", "energy_above_hull_meV_per_atom": 30, "magnetic_order": "ferromagnetic", "kind_of_order_is_decided_in_this_method": false}, "notes_on_the_results": {"notes": ["They are fitted to E = −Σ J e·e over pairs of unit vectors, so a positive J favours parallel spins. There are 15 couplings, out to 9.4 Å, which take in those of longer bonds. Of the couplings, 5 are too small to tell from none, and taken as none. The fit misses the energies by 0.00 meV per spin, where those energies span 0.88 meV per spin. One of the orders lies 0.11 meV per spin below the calculated order.", "All of one atom's couplings add up to: Fe +0.40 meV.", "Cooled in UppASD, the model ends in a spiral with a period of about 10 Å, 0.18 meV per spin below this order. That gain is 46.8% of the cooled state's energy. In that state the Fe–Fe pairs at 5.38 Å that are parallel in this order have a mean cosine of +0.06, and the Fe–Fe pairs at 5.88 Å that are parallel in this order have a mean cosine of −0.94.", "In a classical Monte Carlo (UppASD) the cooled state orders at 1.9 K, against 2.9 K in mean field. Since that state isn't the collinear order that was calculated, neither of its temperatures is given as a value.", "The remaining notes are on the crystal's structure and ground state.", "The crystal's relaxation began in space group R-3 with 8 atoms in the primitive cell, and didn't keep that symmetry.", "The crystal lies 30 meV per atom above another structure of this formula, one from our own calculations in space group C2/c.", "The magnetic order is undecided, since the lowest states are too close to rank with confidence."]}, "run_times": {"this_property": ["r²SCAN+U single point, 36 runs (spin-polarised): from 10 s (16 atoms, 90 k-points) to 46 s (32 atoms, 48 k-points) on 16 vCPUs (AMD EPYC), summing to 14 min.", "UppASD, classical Heisenberg Monte Carlo temperature scan with the model's ground state (1 spin and 10 couplings per cell, supercells of some thousands of spins): 73 s on 16 vCPUs (AMD EPYC).", "Together these used 4.0 vCPU-hours."]}}